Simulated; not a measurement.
{"formula": "HfZr2Ir2In3", "space_group": "Amm2", "property": "plasma frequency and Fermi velocity", "method": {"name": "r²SCAN", "program": "The DFT code and BoltzTraP2 26.3.1", "known_error": "In our tests on 28 metals, its plasma frequencies missed the measured ones by 13% in the median and were mostly too high, most of all in the magnets Fe and FeSn, at 1.7 and 2.6 times the measured."}, "notes": ["BoltzTraP2 interpolated the bands from 561 irreducible k-points. The sums over the Fermi surface are at 300 K, without spin–orbit coupling. The plasma frequency is Drude's, unscreened. All electrons are taken to have one mean free path λ, which isn't calculated. Correlations that make electrons heavier are left out."], "structure": {"cell": {"a": 3.283, "b": 12.987, "c": 7.51}, "sites": [["Hf", "2a", 0, 0, 0], ["Zr", "4d", 0, 0.2109, 0.3654], ["Ir", "4e", 0.5, 0.1653, 0.0756], ["In", "2b", 0.5, 0, 0.3459], ["In", "4e", 0.5, 0.1156, 0.6929]], "relaxed_in": "r²SCAN", "starting_structure": "a calculated one from the Open Quantum Materials Database"}, "values": {"plasma_frequency_eV": 3.36, "rms_fermi_velocity_1e5_m_per_s": 5.09, "resistivity_times_mean_free_path_1e-16_ohm_m2": 23.8, "lowest_plasma_frequency_eV": 2.13, "highest_plasma_frequency_eV": 4.94, "resistivity_times_mean_free_path_along_best_axis_1e-16_ohm_m2": 11.7, "resistivity_times_mean_free_path_along_worst_axis_1e-16_ohm_m2": 52.8}, "ground_state": {"method": "r²SCAN", "program": "dft", "energy_above_hull_meV_per_atom": 0, "magnetic_order": "none"}, "notes_on_the_results": {"notes": ["The plasma frequency is 4.94 eV along a, 2.21 along c and 2.13 along b, with a root mean square of 3.36. On their own k-mesh, these sums have 0.33 states per eV and atom at the Fermi level.", "The resistivity times λ is 11.7 × 10⁻¹⁶ Ω m² along a, 46.3 along c and 52.8 along b, with a harmonic mean of 23.8."]}, "run_times": {"this_property": ["r²SCAN single point with band energies (8 atoms, 252 k-points, bands at 86 k-points): 37 s on 4 vCPUs (AMD EPYC).", "r²SCAN single point with band energies, 4 runs (8 atoms, 252 k-points): from 17 s (bands at 228 k-points) to 28 s (bands at 561 k-points) on 16 vCPUs (AMD EPYC), summing to 88 s.", "BoltzTraP2, band interpolation and Boltzmann transport, 3 runs (8 atoms, 5 bands): from 3 s (86 irreducible k-points) to 5 s (561 irreducible k-points) on 4 vCPUs (AMD EPYC), summing to 11 s.", "Together these used 27 vCPU-minutes."]}}